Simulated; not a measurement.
{"series": "GaN with n Sc on cation sites, in a cell of 48 formula units, as a film at 0% strain", "what_changes": "the number n", "about": "These values are gathered from the members' own records, and the series may have further members that aren't given here. A pair of members is compared in the methods that have both. The methods disagree on it if two put it in opposite orders, each by more than any stated margin, and it's otherwise too close to tell if one is within that margin. Signs are counted likewise. A percentage is null where the mean size is within the margin. Agreement between methods doesn't show that they're right.", "quantities": [{"quantity": "the wurtzite phase's gap, in eV", "methods_and_checks": ["DFT, from structures that the learned potential PET-MAD proposed. Each semilocal functional has its own relaxations, and any other method is a single point on those of r²SCAN+rVV10. A film is a bulk cell, strained from its own composition's stress-free wurtzite phase. The gap counts a defect's level. The nearest checks against measurements follow. The HSE06 gap, against AlScN, AlBN, AlYN and ZnMgO films: 12% off on 13 values (mark 10%); the changes are 39% off; 7 of 8 go the right way. This missed our marks."], "members": [{"member": "n = 0 (Ga48N48)", "r²SCAN+rVV10": 2.37, "r²SCAN": 2.36, "PBEsol": 1.89, "LDA": 2.13, "HSE06": 3.26, "G₀W₀@r²SCAN": 3.6}, {"member": "n = 4 (Ga44Sc4N48)", "r²SCAN+rVV10": 2.56, "r²SCAN": 2.56, "PBEsol": 2.1, "LDA": 2.34, "HSE06": 3.43}, {"member": "n = 8 (Ga40Sc8N48)", "r²SCAN+rVV10": 2.71, "r²SCAN": 2.71, "PBEsol": 2.26, "LDA": 2.49, "HSE06": 3.56}, {"member": "n = 12 (Ga36Sc12N48)", "r²SCAN+rVV10": 2.83, "r²SCAN": 2.83, "PBEsol": 2.38, "LDA": 2.59, "HSE06": 3.66}, {"member": "n = 16 (Ga32Sc16N48)", "r²SCAN+rVV10": 2.93, "r²SCAN": 2.94, "PBEsol": 2.49, "LDA": 2.68, "HSE06": 3.74}, {"member": "n = 20 (Ga28Sc20N48)", "r²SCAN+rVV10": 3.02, "r²SCAN": 3.04, "PBEsol": 2.58, "LDA": 2.76, "HSE06": 3.82}, {"member": "n = 24 (Ga24Sc24N48)", "r²SCAN+rVV10": 3.07, "r²SCAN": 3.11, "PBEsol": 2.63, "LDA": 2.74, "HSE06": 3.85}], "agreement": {"margin": 0.03, "all methods": {"on_each_member's_sign": {"agree": 7, "disagree": 0}, "on_each_pair's_order": {"agree": 20, "disagree": 0, "too_close_to_tell": 1}}, "r²SCAN against r²SCAN+rVV10": {"on_each_member's_sign": {"agree": 7, "disagree": 0}, "on_each_pair's_order": {"agree": 21, "disagree": 0}, "mean_difference": 0.00857, "mean_absolute_difference_as_percent_of_the_mean_size": 0.4, "mean_absolute_difference_in_changes_between_members_as_percent_of_their_mean_size": 6.2}, "PBEsol against r²SCAN+rVV10": {"on_each_member's_sign": {"agree": 7, "disagree": 0}, "on_each_pair's_order": {"agree": 21, "disagree": 0}, "mean_difference": -0.451, "mean_absolute_difference_as_percent_of_the_mean_size": 16.2, "mean_absolute_difference_in_changes_between_members_as_percent_of_their_mean_size": 5.2}, "LDA against r²SCAN+rVV10": {"on_each_member's_sign": {"agree": 7, "disagree": 0}, "on_each_pair's_order": {"agree": 20, "disagree": 0, "too_close_to_tell": 1}, "mean_difference": -0.251, "mean_absolute_difference_as_percent_of_the_mean_size": 9.0, "mean_absolute_difference_in_changes_between_members_as_percent_of_their_mean_size": 13.0}, "HSE06 against r²SCAN+rVV10": {"on_each_member's_sign": {"agree": 7, "disagree": 0}, "on_each_pair's_order": {"agree": 20, "disagree": 0, "too_close_to_tell": 1}, "mean_difference": 0.833, "mean_absolute_difference_as_percent_of_the_mean_size": 29.9, "mean_absolute_difference_in_changes_between_members_as_percent_of_their_mean_size": 15.7}}}, {"quantity": "the barrier to uniform reversal by the layered hexagonal structure, in meV per formula unit", "methods_and_checks": ["DFT, from structures that the learned potential PET-MAD proposed. Each semilocal functional has its own relaxations, and any other method is a single point on those of r²SCAN+rVV10. A film is a bulk cell, strained from its own composition's stress-free wurtzite phase. A barrier is its top over the starting state, so it leaves out the larger climb from any lower structure on the way. Barriers have no measured values. The nearest checks against measurements follow, for r²SCAN+rVV10. The steepest slope of a uniform reversal's energy against its polarisation, in stress-free cells, against alloy films' coercive fields: 4.0 times as large on 9 values (mark 50%). This missed our marks. In clamped AlScN it's 6 times. Films switch by nuclei and moving walls. That slope's relative changes, against those of coercive fields: the changes are 39% off; 12 of 14 go the right way. This met our marks."], "members": [{"member": "n = 0 (Ga48N48)", "r²SCAN+rVV10": 586.3, "r²SCAN": 577.3, "PBEsol": 559.0, "LDA": 587.4, "HSE06": 584.1, "RPA@r²SCAN": 597.7}, {"member": "n = 4 (Ga44Sc4N48)", "r²SCAN+rVV10": 514.4, "r²SCAN": 507.8, "PBEsol": 488.6, "LDA": 512.2, "HSE06": 515.0}, {"member": "n = 8 (Ga40Sc8N48)", "r²SCAN+rVV10": 449.0, "r²SCAN": 445.9, "PBEsol": 424.9, "LDA": 443.6, "HSE06": 453.4}, {"member": "n = 12 (Ga36Sc12N48)", "r²SCAN+rVV10": 385.1, "r²SCAN": 385.6, "PBEsol": 362.9, "LDA": 376.6, "HSE06": 392.1}, {"member": "n = 16 (Ga32Sc16N48)", "r²SCAN+rVV10": 319.8, "r²SCAN": 324.3, "PBEsol": 300.1, "LDA": 308.5, "HSE06": 329.1}, {"member": "n = 20 (Ga28Sc20N48)", "r²SCAN+rVV10": 257.7, "r²SCAN": 266.2, "PBEsol": 240.2, "LDA": 242.1, "HSE06": 268.4}, {"member": "n = 24 (Ga24Sc24N48)", "r²SCAN+rVV10": 172.9, "r²SCAN": 188.7, "PBEsol": 157.8, "LDA": 146.3, "HSE06": 183.2}], "agreement": {"margin": 2.0, "all methods": {"on_each_member's_sign": {"agree": 7, "disagree": 0}, "on_each_pair's_order": {"agree": 21, "disagree": 0}}, "r²SCAN against r²SCAN+rVV10": {"on_each_member's_sign": {"agree": 7, "disagree": 0}, "on_each_pair's_order": {"agree": 21, "disagree": 0}, "mean_difference": 1.51, "mean_absolute_difference_as_percent_of_the_mean_size": 1.8, "mean_absolute_difference_in_changes_between_members_as_percent_of_their_mean_size": 6.0}, "PBEsol against r²SCAN+rVV10": {"on_each_member's_sign": {"agree": 7, "disagree": 0}, "on_each_pair's_order": {"agree": 21, "disagree": 0}, "mean_difference": -21.7, "mean_absolute_difference_as_percent_of_the_mean_size": 5.6, "mean_absolute_difference_in_changes_between_members_as_percent_of_their_mean_size": 3.1}, "LDA against r²SCAN+rVV10": {"on_each_member's_sign": {"agree": 7, "disagree": 0}, "on_each_pair's_order": {"agree": 21, "disagree": 0}, "mean_difference": -9.79, "mean_absolute_difference_as_percent_of_the_mean_size": 2.6, "mean_absolute_difference_in_changes_between_members_as_percent_of_their_mean_size": 6.2}, "HSE06 against r²SCAN+rVV10": {"on_each_member's_sign": {"agree": 7, "disagree": 0}, "on_each_pair's_order": {"agree": 21, "disagree": 0}, "mean_difference": 5.73, "mean_absolute_difference_as_percent_of_the_mean_size": 1.7, "mean_absolute_difference_in_changes_between_members_as_percent_of_their_mean_size": 3.3}}}, {"quantity": "the barrier on the lowest free path found, in meV per formula unit", "methods_and_checks": ["DFT, from structures that the learned potential PET-MAD proposed. Each semilocal functional has its own relaxations, and any other method is a single point on those of r²SCAN+rVV10. A film is a bulk cell, strained from its own composition's stress-free wurtzite phase. A barrier is its top over the starting state, so it leaves out the larger climb from any lower structure on the way. On a free path the rows of atoms needn't reverse in step, so its barrier depends on the cell's size. The main method is r²SCAN+rVV10. The other methods have only the saddle that is highest in the main one. Barriers have no measured values. The nearest checks against measurements follow, for r²SCAN+rVV10. The steepest slope of a uniform reversal's energy against its polarisation, in stress-free cells, against alloy films' coercive fields: 4.0 times as large on 9 values (mark 50%). This missed our marks. In clamped AlScN it's 6 times. Films switch by nuclei and moving walls. That slope's relative changes, against those of coercive fields: the changes are 39% off; 12 of 14 go the right way. This met our marks."], "members": [{"member": "n = 0 (Ga48N48)", "r²SCAN+rVV10": 128.0, "r²SCAN": 121.4, "PBEsol": 120.1, "LDA": 128.4, "HSE06": 119.5}, {"member": "n = 4 (Ga44Sc4N48)", "r²SCAN+rVV10": 109.8, "r²SCAN": 103.5, "PBEsol": 102.7, "LDA": 110.2, "HSE06": 100.9}, {"member": "n = 8 (Ga40Sc8N48)", "r²SCAN+rVV10": 104.6, "r²SCAN": 98.9, "PBEsol": 97.5, "LDA": 104.1, "HSE06": 96.7}, {"member": "n = 12 (Ga36Sc12N48)", "r²SCAN+rVV10": 97.1, "r²SCAN": 92.0, "PBEsol": 90.2, "LDA": 96.2, "HSE06": 90.1}, {"member": "n = 16 (Ga32Sc16N48)", "r²SCAN+rVV10": 87.6, "r²SCAN": 83.4, "PBEsol": 81.8, "LDA": 86.9, "HSE06": 81.8}, {"member": "n = 20 (Ga28Sc20N48)", "r²SCAN+rVV10": 74.8, "r²SCAN": 70.4, "PBEsol": 69.5, "LDA": 74.0, "HSE06": 67.9}, {"member": "n = 24 (Ga24Sc24N48)", "r²SCAN+rVV10": 64.7, "r²SCAN": 64.6, "PBEsol": 60.3, "LDA": 59.2, "HSE06": 63.2}], "agreement": {"margin": 2.0, "all methods": {"on_each_member's_sign": {"agree": 7, "disagree": 0}, "on_each_pair's_order": {"agree": 21, "disagree": 0}}, "r²SCAN against r²SCAN+rVV10": {"on_each_member's_sign": {"agree": 7, "disagree": 0}, "on_each_pair's_order": {"agree": 21, "disagree": 0}, "mean_difference": -4.63, "mean_absolute_difference_as_percent_of_the_mean_size": 4.9, "mean_absolute_difference_in_changes_between_members_as_percent_of_their_mean_size": 9.0}, "PBEsol against r²SCAN+rVV10": {"on_each_member's_sign": {"agree": 7, "disagree": 0}, "on_each_pair's_order": {"agree": 21, "disagree": 0}, "mean_difference": -6.36, "mean_absolute_difference_as_percent_of_the_mean_size": 6.7, "mean_absolute_difference_in_changes_between_members_as_percent_of_their_mean_size": 5.6}, "LDA against r²SCAN+rVV10": {"on_each_member's_sign": {"agree": 7, "disagree": 0}, "on_each_pair's_order": {"agree": 21, "disagree": 0}, "mean_difference": -1.09, "mean_absolute_difference_as_percent_of_the_mean_size": 1.4, "mean_absolute_difference_in_changes_between_members_as_percent_of_their_mean_size": 7.4}, "HSE06 against r²SCAN+rVV10": {"on_each_member's_sign": {"agree": 7, "disagree": 0}, "on_each_pair's_order": {"agree": 21, "disagree": 0}, "mean_difference": -6.64, "mean_absolute_difference_as_percent_of_the_mean_size": 7.0, "mean_absolute_difference_in_changes_between_members_as_percent_of_their_mean_size": 10.3}}}, {"quantity": "the polarisation that reverses by the layered hexagonal structure, in μC/cm²", "methods_and_checks": ["DFT, from structures that the learned potential PET-MAD proposed. Each semilocal functional has its own relaxations, and any other method is a single point on those of r²SCAN+rVV10. A film is a bulk cell, strained from its own composition's stress-free wurtzite phase. The nearest checks against measurements follow, for r²SCAN+rVV10. The polarisation, against the remanent one of AlScN, AlBN, AlYN, AlGdN, GaScN and ZnMgO films: 7% off on 15 values (mark 10%); the changes are 37% off; 6 of 6 go the right way. This met our marks."], "members": [{"member": "n = 0 (Ga48N48)", "r²SCAN+rVV10": 134.2, "r²SCAN": 133.6, "PBEsol": 133.6, "LDA": 136.6}, {"member": "n = 4 (Ga44Sc4N48)", "r²SCAN+rVV10": 130.4, "r²SCAN": 129.8, "PBEsol": 130.1, "LDA": 132.8}, {"member": "n = 8 (Ga40Sc8N48)", "r²SCAN+rVV10": 126.2, "r²SCAN": 125.7, "PBEsol": 126.1, "LDA": 128.5}, {"member": "n = 12 (Ga36Sc12N48)", "r²SCAN+rVV10": 121.3, "r²SCAN": 121.1, "PBEsol": 121.5, "LDA": 123.6}, {"member": "n = 16 (Ga32Sc16N48)", "r²SCAN+rVV10": 116.5, "r²SCAN": 116.6, "PBEsol": 116.8, "LDA": 118.6}, {"member": "n = 20 (Ga28Sc20N48)", "r²SCAN+rVV10": 111.4, "r²SCAN": 111.9, "PBEsol": 111.7, "LDA": 112.9}, {"member": "n = 24 (Ga24Sc24N48)", "r²SCAN+rVV10": 100.7, "r²SCAN": 102.9, "PBEsol": 101.0, "LDA": 99.4}], "agreement": {"margin": 0.3, "all methods": {"on_each_member's_sign": {"agree": 7, "disagree": 0}, "on_each_pair's_order": {"agree": 21, "disagree": 0}}, "r²SCAN against r²SCAN+rVV10": {"on_each_member's_sign": {"agree": 7, "disagree": 0}, "on_each_pair's_order": {"agree": 21, "disagree": 0}, "mean_difference": 0.129, "mean_absolute_difference_as_percent_of_the_mean_size": 0.6, "mean_absolute_difference_in_changes_between_members_as_percent_of_their_mean_size": 7.6}, "PBEsol against r²SCAN+rVV10": {"on_each_member's_sign": {"agree": 7, "disagree": 0}, "on_each_pair's_order": {"agree": 21, "disagree": 0}, "mean_difference": 0.0143, "mean_absolute_difference_as_percent_of_the_mean_size": 0.2, "mean_absolute_difference_in_changes_between_members_as_percent_of_their_mean_size": 2.9}, "LDA against r²SCAN+rVV10": {"on_each_member's_sign": {"agree": 7, "disagree": 0}, "on_each_pair's_order": {"agree": 21, "disagree": 0}, "mean_difference": 1.67, "mean_absolute_difference_as_percent_of_the_mean_size": 1.7, "mean_absolute_difference_in_changes_between_members_as_percent_of_their_mean_size": 8.8}}}]}